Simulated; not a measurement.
{"formula": "V3NiRu2", "space_group": "Cmmm", "property": "Mössbauer parameters", "of": {"nucleus": "99Ru"}, "method": {"name": "r²SCAN", "program": "dft", "known_error": "In our tests its isomer shifts missed 11 measured ones by 0.06 mm/s on average, of a range of 1.9."}, "notes": ["The parameters are for atoms at rest. Velocities are for the γ ray of 89.4 keV. The coupling is eQVzz, for the excited level's tabulated quadrupole moment Q of +231 mb (Stone, IAEA, INDC(NDS)-0833, 2021). A site's number counts its element's sites in the structure's order.", "The hyperfine field rests on the calculated magnetic order, leaves out its orbital and dipolar parts, which can be as large, and isn't given as a value. In our tests on two oxides, with parallel spins, it was 0.9 and 2.9 times the measured one.", "The isomer shift is against Ru metal, from the density at the nucleus by a straight line that is fitted to the measured shifts of 11 sites. Four of those are complex ions, which we calculated in salts of our own choice. We haven't compared this nucleus's calculated couplings with measured ones.", "The gradients are those of the magnetic state, whose order, uneven filling of the orbitals or slight distortion can give a site a gradient or an asymmetry that the structure's symmetry forbids.", "The remaining notes are on the crystal's structure and ground state.", "r²SCAN can give a metal moments that are too large, or that the real one lacks, and can choose the wrong order."], "values": {"sites": {"Ru1": {"isomer_shift_mm_per_s": 0.17, "quadrupole_coupling_mm_per_s": 0.19, "Vzz_1e21_V_per_m2": 2.44, "asymmetry": 0.18, "Vzz_axis": "along a", "contact_hyperfine_field_T": null}, "Ru2": {"isomer_shift_mm_per_s": 0.03, "quadrupole_coupling_mm_per_s": 0.26, "Vzz_1e21_V_per_m2": 3.35, "asymmetry": 0.36, "Vzz_axis": "along a", "contact_hyperfine_field_T": null}, "Ru3": {"isomer_shift_mm_per_s": 0.11, "quadrupole_coupling_mm_per_s": -0.1, "Vzz_1e21_V_per_m2": -1.23, "asymmetry": 0.38, "Vzz_axis": "along a", "contact_hyperfine_field_T": null}}, "mean_isomer_shift_mm_per_s": 0.1}, "structure": {"cell": {"a": 4.186, "b": 12.789, "c": 5.823}, "sites": [["V", "4k", 0, 0, 0.2598], ["V", "8n", 0, 0.324, 0.2271], ["Ni", "4i", 0, 0.1428, 0], ["Ru", "2b", 0.5, 0, 0], ["Ru", "2c", 0.5, 0, 0.5], ["Ru", "4j", 0, 0.1672, 0.5]], "relaxed_in": "r²SCAN", "starting_structure": "a calculated one from the Alexandria database"}, "ground_state": {"method": "r²SCAN", "program": "dft", "energy_above_hull_meV_per_atom": 79, "magnetic_order": "antiferromagnetic"}, "notes_on_the_results": {"notes": ["At Ru1 the calculation gives a contact hyperfine field of size 1.1 T.", "At Ru2 the calculation gives a contact hyperfine field of zero.", "At Ru3 the calculation gives a contact hyperfine field of zero.", "By Löwdin's projections, Ru1's d orbitals hold 7.36 electrons, and dxy + dx²−y² − (dxz + dyz)/2 − dz² is +0.05, with z along the axis of Vzz; Ru2's d orbitals hold 7.35 electrons, and dxy + dx²−y² − (dxz + dyz)/2 − dz² is +0.07, with z along the axis of Vzz; Ru3's d orbitals hold 7.39 electrons, and dxy + dx²−y² − (dxz + dyz)/2 − dz² is −0.02, with z along the axis of Vzz. These counts move charge from anions to cations, so they compare only between sites with like neighbours, and to about 0.03 electron. A positive imbalance makes Vzz more positive, but uneven p orbitals, which aren't counted, often outweigh it."]}, "run_times": {"this_property": ["r²SCAN single point with electric field gradients, 2 runs (24 atoms, spin-polarised): 49 s (288 k-points) and 2.1 min (600 k-points) on 16 vCPUs (AMD EPYC).", "r²SCAN single point (24 atoms, 288 k-points, spin-polarised): 2.0 min on 16 vCPUs (Intel Xeon).", "Together these used 79 vCPU-minutes."]}}